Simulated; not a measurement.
{"formula": "Ba5Rh", "space_group": "Pmma", "property": "relaxed structure and formation energy", "method": {"name": "r²SCAN", "program": "dft", "known_error": "On alloys and other crystals with few anions or none in our tests, it missed measured formation enthalpies by 0.05 eV per atom and volumes by 1.5% on average. Its competing phases and elements may have used any of our builds. Put on one zero, their energies agreed within 0.13 meV per atom in nine of ten, but about one magnetic run in fifty ended in another state."}, "notes": ["A learned potential took the relaxation's first steps, and DFT finished it. No distortion of lower symmetry was looked for, except any that an order of spins or orbitals brings, so the crystal may be unstable against one.", "The hull is built from a list of measured and predicted phases of these elements, in the same method. Most of those were relaxed by a learned potential and then loosely by DFT, which in a few left the potential's cell as it was.", "In our tests the cohesive energies of 22 transition metals missed by 0.4 eV per atom on average, and a compound carries its elements' errors in proportion.", "The states at the Fermi level are averaged over about 0.1 eV.", "A label such as Ba1 counts that element's sites, in the structure's order.", "The formation energy is relative to bcc Ba and fcc Rh.", "r²SCAN can give a metal moments that are too large, or that the real one lacks, and can choose the wrong order."], "caution": "Some of these results are doubtful; see the notes after them.", "structure": {"cell": {"a": 12.42, "b": 4.587, "c": 10.715}, "sites": [["Ba", "2a", 0, 0, 0], ["Ba", "2e", 0.25, 0, 0.3738], ["Ba", "2f", 0.25, 0.5, 0.0245], ["Ba", "4j", 0.094, 0.5, 0.6931], ["Rh", "2e", 0.25, 0, 0.8376]], "relaxed_in": "r²SCAN", "before_relaxation": {"source": "a calculated one from the Alexandria database", "space_group": "Pmma", "cell": {"a": 12.511, "b": 4.597, "c": 10.688}, "sites": [["Ba", "2a", 0, 0, 0], ["Ba", "2e", 0.25, 0, 0.3726], ["Ba", "2f", 0.25, 0.5, 0.0248], ["Ba", "4j", 0.0927, 0.5, 0.69], ["Rh", "2e", 0.25, 0, 0.8284]]}}, "values": {"formation_energy_eV_per_atom": -0.086, "energy_above_hull_meV_per_atom": 92, "cohesive_energy_eV_per_atom": 2.69, "band_gap_eV": 0.0, "states_at_fermi_level_per_eV_per_atom": 0.77, "unenhanced_sommerfeld_coefficient_mJ_per_K2_per_mol_of_atoms": 1.83, "density_g_per_cm3": 4.3, "volume_Å3_per_atom": 50.87, "magnetic_order": "ferrimagnetic", "kind_of_order_is_decided_in_this_method": true, "net_moment_μB_per_formula_unit": 0.1, "dimensions_of_bonding": 3, "is_polar": false, "nearest_neighbours_Å": {"Ba–Rh": 3.04, "Ba–Ba": 3.87}, "neighbours": {"Ba1": "2 Rh at 3.56 Å and 12 Ba at 3.87 to 5.07 Å", "Ba2": "14 Ba at 4.39 to 5.07 Å and 1 Rh at 4.97 Å", "Ba3": "2 Rh at 3.04 Å (98° apart) and 8 Ba (4 at 3.87, 2 at 4.05 and 2 at 4.39 Å)", "Ba4": "2 Rh at 3.38 Å (86° apart) and 11 Ba at 3.88 to 4.90 Å", "Rh": "8 Ba (2 at 3.04, 4 at 3.38 and 2 at 3.56 Å)"}, "lowest_mixture_of_other_formulas": [{"formula": "Ba6Rh", "space_group": "Pnma", "share_of_atoms": 0.583, "formation_energy_eV_per_atom": -0.163, "structure_is_from": "Alexandria"}, {"formula": "Ba4Rh", "space_group": "P3_121", "share_of_atoms": 0.417, "formation_energy_eV_per_atom": -0.199, "structure_is_by_analogy": true}], "energy_above_that_mixture_meV_per_atom": 92}, "notes_on_the_results": {"notes": ["Another structure of this formula, one built by analogy with a form of Ca₅Rh, in space group Pnma, lies 6 meV per atom below the crystal. That structure has a formation energy of −0.092 eV per atom and 50.3 Å³ per atom, and is listed with 24 atoms in its primitive cell. On its own mesh of k-points, that structure's gap is zero in r²SCAN.", "In its magnetic order, a distortion strains the crystal by up to 0.3% and shifts atoms by up to 0.04 Å, which is averaged out in the structure that is given."]}, "run_times": {"relaxation_and_ground_state": ["The learned potential PET-MAD, first guess at the structure, which DFT may not use (12 atoms): 13 s on 4 vCPUs (AMD EPYC).", "r²SCAN single point, 2 runs (12 atoms): 24 s (84 k-points, light settings) and 42 s (20 k-points, spin-polarised) on 4 vCPUs (Intel Xeon).", "r²SCAN single point, 14 runs (spin-polarised, light settings): from 31 s (12 atoms, 84 k-points) to 5.2 min (24 atoms, 42 k-points) on 16 vCPUs, summing to 31 min.", "r²SCAN relaxation, 11 runs (spin-polarised): from 87 s (12 atoms, 160 k-points, 2 steps) to 8.7 min (24 atoms, 32 k-points, 5 steps) on 16 vCPUs, summing to 46 min.", "r²SCAN relaxation, 3 runs (12 atoms, spin-polarised): from 19 min (72 k-points, 3 steps) to 41 min (72 k-points, 7 steps) on 16 vCPUs (Intel Xeon), summing to 82 min.", "r²SCAN single point with band energies (24 atoms, 80 k-points, bands at 86 k-points, spin-polarised): 3.3 min on 16 vCPUs (AMD EPYC).", "Together these used 44 vCPU-hours."]}}